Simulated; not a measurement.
{"formula": "Sc8Hf2Zr", "space_group": "C2/m", "property": "magnetic ground state among collinear orders", "method": {"name": "r²SCAN", "program": "dft", "known_error": "On metals with no moment on V to Ni or in an f shell in our tests, it told rightly whether a magnet has a net moment or is an antiferromagnet in 4 of 7, gave moments to 7 of 18 that have no magnetic order, and made weak magnets' moments several times too large. Its competing phases and elements may have used any of our builds. Put on one zero, their energies agreed within 0.13 meV per atom in nine of ten, but about one magnetic run in fifty ended in another state."}, "notes": ["The moments are spins alone, and a site's is that within a sphere whose radius is about 0.4 of its atom's shortest bond.", "A label such as Sc1 counts that element's sites, in the structure's order.", "The values with spin–orbit coupling rest on a further run, with no atom moved and the spins started along c. All the others leave it out."], "caution": "Some of these results are doubtful; see the notes after them.", "values": {"magnetic_order": "antiferromagnetic", "kind_of_order_is_decided_in_this_method": true, "net_moment_μB_per_formula_unit": 0.0, "site_moments_μB": {"Sc1": [0.22, -0.22], "Sc2": [0.14, -0.14], "Sc3": [0.39, -0.39], "Sc4": [0.03, -0.03]}, "with_spin_orbit": {"sizes_of_spin_moments_μB": {"Sc": {"from": 0.03, "to": 0.38}}}, "without_it_on_the_same_k_points": {"sizes_of_spin_moments_μB": {"Sc": {"from": 0.04, "to": 0.39}}}, "list_of_orders": [{"order": "the ground state's order (spins opposed in all of the Sc1–Sc1 pairs at 3.13 Å and all of the Sc3–Sc3 pairs at 3.26 Å)", "energy_meV_per_magnetic_atom": -3.3}, {"order": "spins opposed in none of the Sc3–Sc3 pairs at 3.26 Å and all of the Sc4–Sc4 pairs at 4.43 Å", "energy_meV_per_magnetic_atom": -1.8}, {"order": "spins opposed in all of the Sc4–Zr pairs at 3.18 Å, none of the Sc3–Sc3 pairs at 3.26 Å and none of the Sc4–Sc4 pairs at 4.43 Å (0.2 μB on Zr)", "energy_meV_per_magnetic_atom": -1.4}, {"order": "parallel spins (0.3 μB on only 1/4 of the Sc)", "energy_meV_per_magnetic_atom": 0}]}, "structure": {"cell": {"a": 16.607, "b": 4.616, "c": 7.168, "beta": 104.68}, "sites": [["Sc", "4i", 0.0863, 0, 0.4536], ["Sc", "4i", 0.1766, 0, 0.9041], ["Sc", "4i", 0.2759, 0, 0.3603], ["Sc", "4i", 0.3683, 0, 0.8278], ["Hf", "4i", 0.4573, 0, 0.275], ["Zr", "2a", 0, 0, 0]], "relaxed_in": "r²SCAN", "starting_structure": "a calculated one from the Alexandria database"}, "ground_state": {"method": "r²SCAN", "program": "dft", "energy_above_hull_meV_per_atom": 88}, "notes_on_the_results": {"notes": ["By their coarse meshes of k-points, the list's energies can be several meV off.", "Spins are opposed in all of the Sc1–Sc1 pairs at 3.10 Å and in none of the Sc1–Sc3 pairs at 3.29 Å. The spins form alternating (1 0 −1) layers, 1.5 to 2.0 Å apart. DFT often gives a metal weak moments that the real one lacks, so this one's may not be real.", "This is the lowest state found from 13 collinear starts. The list's distances and energies, per magnetic atom, are from rougher runs with fewer k-points, on the structure relaxed from parallel spins. With the two compared states relaxed and with the full k-points, this state lies 6.0 meV per magnetic atom below parallel spins. The list leaves out further states, from −0.7 up. The atoms that count as magnetic here are half of the Sc."]}}